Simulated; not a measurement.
{"formula": "HfV2MoO6", "space_group": "R3", "property": "band gap", "method": {"name": "HSE06, without phonons or spin–orbit coupling", "program": "our DFT code", "known_error": "In our tests on 44 magnetic insulators of 3d metals, HSE06 missed the measured gap, mostly an edge of absorption, by 0.7 eV on average, and was usually too wide."}, "notes": ["Whether the gap is direct is judged in the zone of the magnetic cell, which is twice as large as the crystal's primitive cell and folds its bands.", "An atomic sphere holds only a third to three quarters of a 4d or 5d ion's spin.", "The remaining notes are on the crystal's structure and ground state.", "In r²SCAN+U, our DFT code puts Mo₂O₃, of which our lists have no measured sample, 0.2 eV per Mo below a mixture of Mo and MoO₂, with the metal at its fitted energy. VASP, whose U acts on other orbitals, puts it 0.1 eV above. So the energy of a reaction in which trivalent Mo changes its valence is unsure by a few tenths of an eV per Mo, which can bear on the energy above the hull.", "The gap in r²SCAN+U may be too narrow, but a U on Mo or W can also open a gap in a crystal that is really a metal.", "r²SCAN+U can choose the wrong magnetic order, or give one to a crystal that really has none."], "caution": "Some of these results are doubtful; see the notes after them.", "structure": {"cell": {"a": 5.218, "c": 14.505}, "sites": [["Hf", "3a", 0, 0, 0], ["V", "3a", 0, 0, 0.198], ["V", "3a", 0, 0, 0.7017], ["Mo", "3a", 0, 0, 0.5042], ["O", "9b", 0.0013, 0.3029, 0.6045], ["O", "9b", 0.0321, 0.6807, 0.7655]], "relaxed_in": "r²SCAN+U (U = 1 eV on V and 2.7 eV on Mo)", "starting_structure": "a calculated one from the Alexandria database"}, "values": {"band_gap_eV": 1.95, "gap_type": "indirect", "least_direct_gap_eV": 2.07, "band_gap_with_spin_orbit_eV": null, "sizes_of_the_largest_moments_within_atomic_spheres_μB": {"V": 2.11, "Mo": 1.67}}, "ground_state": {"method": "r²SCAN+U", "program": "our DFT code", "energy_above_hull_meV_per_atom": 65, "band_gap_eV": 0.94, "band_gap_with_spin_orbit_eV": 0.92, "magnetic_order": "antiferromagnetic"}, "notes_on_the_results": {"notes": ["HSE06 can hold up moments and open a false gap in a compound of a 4d or 5d metal that is really a metal, as many ruthenates and molybdates are.", "HSE06 with spin–orbit coupling isn't set up here for magnets. The change that the coupling makes in r²SCAN+U would leave a gap of 1.94 eV, but what it does to this partly filled shell there needn't hold in HSE06.", "The remaining notes are on the crystal's structure and ground state.", "The crystal's relaxation began in space group P1 with 10 atoms in the primitive cell, and ended within 0.03 Å of the higher symmetry of space group R3.", "The lowest calculated mixture of competing phases rests on the fitted energy of Mo, with which that metal's compounds are usually off by 0.1 eV for each of its atoms, and seldom by over 0.3. Alloys and other metal-rich compounds of Mo are left out in r²SCAN+U, and one of them might lower the mixture."]}, "run_times": {"this_property": ["Our DFT code, HSE06 single point with band energies (20 atoms, 32 k-points, bands at 2 k-points, spin-polarised): 73 s on 16 vCPUs (AMD EPYC)."]}}